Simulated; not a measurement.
{"formula": "La6Au5Ge", "space_group": "Immm", "property": "electric field gradients and quadrupole couplings", "method": {"name": "r²SCAN", "program": "dft", "known_error": "These runs use's own PAW data, which differ from the ground state's."}, "notes": ["The gradients are for atoms at rest. Vzz is the tensor's principal value of largest size. A coupling is the size of eQVzz/h, for the isotope's tabulated quadrupole moment Q (Stone, IAEA, INDC(NDS)-0833, 2021). A site's number counts its element's sites in the structure's order.", "Spin–orbit coupling is left out, which can move the gradients at and beside Au. In our tests it moved some heavy elements' by next to nothing, and Bi's in Bi₂Se₃ by over half."], "caution": "Some of these results are doubtful; see the notes after them.", "values": {"sites": {"La1": {"Vzz_1e21_V_per_m2": 3.07, "asymmetry": 0.36, "isotope": "139La", "quadrupole_coupling_size_MHz": 15.3, "highest_NQR_line_MHz": 3.24}, "La2": {"Vzz_1e21_V_per_m2": -1.96, "asymmetry": 0.17, "isotope": "139La", "quadrupole_coupling_size_MHz": 9.79, "highest_NQR_line_MHz": 2.09}, "Au1": {"Vzz_1e21_V_per_m2": -6.96, "asymmetry": 0.72, "Vzz_axis": "along c", "isotope": "197Au", "quadrupole_coupling_size_MHz": 92.1, "highest_NQR_line_MHz": 49.8}, "Au2": {"Vzz_1e21_V_per_m2": -3.34, "asymmetry": 0.67, "Vzz_axis": "along c", "isotope": "197Au", "quadrupole_coupling_size_MHz": 44.2, "highest_NQR_line_MHz": 23.7}, "Au3": {"Vzz_1e21_V_per_m2": 0.8, "asymmetry": 0.49, "Vzz_axis": "along a", "isotope": "197Au", "quadrupole_coupling_size_MHz": 10.6, "highest_NQR_line_MHz": 5.52}, "Ge": {"Vzz_1e21_V_per_m2": -1.14, "asymmetry": 0.45, "isotope": "73Ge", "quadrupole_coupling_size_MHz": 5.42, "highest_NQR_line_MHz": 0.889}}}, "structure": {"cell": {"a": 5.264, "b": 7.549, "c": 16.198}, "sites": [["La", "4g", 0, 0.2557, 0], ["La", "8l", 0, 0.2459, 0.3365], ["Au", "2b", 0, 0.5, 0.5], ["Au", "4i", 0, 0, 0.1672], ["Au", "4j", 0.5, 0, 0.3195], ["Ge", "2c", 0.5, 0.5, 0]], "relaxed_in": "r²SCAN", "starting_structure": "a calculated one from the Alexandria database"}, "ground_state": {"method": "r²SCAN", "program": "dft", "energy_above_hull_meV_per_atom": 75, "magnetic_order": "none"}, "notes_on_the_results": {"notes": ["At Au1, a coarser mesh of k-points changes the gradient by 7%.", "At Au2, a coarser mesh of k-points changes the gradient by 10%.", "At Au3, a coarser mesh of k-points changes the gradient by 23%.", "By Löwdin's projections in the DFT code, Au1's d orbitals hold 9.61 electrons, and dxy + dx²−y² − (dxz + dyz)/2 − dz² is +0.01, with z along the axis of Vzz; Au2's d orbitals hold 9.60 electrons, and dxy + dx²−y² − (dxz + dyz)/2 − dz² is 0.00, with z along the axis of Vzz; Au3's d orbitals hold 9.60 electrons, and dxy + dx²−y² − (dxz + dyz)/2 − dz² is 0.00, with z along the axis of Vzz. These counts move charge from anions to cations, so they compare only between sites with like neighbours, and to about 0.03 electron. A positive imbalance makes Vzz more positive, but uneven p orbitals, which aren't counted, often outweigh it.", "The gradient at Au1, Au2 and Au3 is less sure than the known error says. Those of linear gold(I) were 11 to 38% too small, and those of square-planar gold(III) up to 1.9 mm/s off, most of all where the measured one is near zero.", "At La1, La2 and Ge, a coarser mesh of k-points may change the gradient by up to a quarter, or by 0.04 × 10²¹ V/m² where it is small."]}, "run_times": {"this_property": ["r²SCAN single point with electric field gradients (12 atoms, 576 k-points): 2.6 min on 4 vCPUs (Intel Xeon).", "r²SCAN single point with electric field gradients on a coarser k-mesh as a check (12 atoms, 320 k-points): 90 s on 4 vCPUs (Intel Xeon).", "r²SCAN single point (12 atoms, 320 k-points): 33 s on 16 vCPUs (Intel Xeon).", "Together these used 25 vCPU-minutes."]}}